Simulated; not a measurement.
{"formula": "Pt2B", "space_group": "Pnma", "property": "relaxed structure and formation energy", "method": {"name": "r²SCAN", "program": "our DFT code", "known_error": "On alloys and other crystals with few anions or none in our tests, it missed measured formation enthalpies by 0.05 eV per atom and volumes by 1.5% on average. Its competing phases and elements may have used any of our builds. Put on one zero, their energies agreed within 0.13 meV per atom in nine of ten, but about one magnetic run in fifty ended in another state."}, "notes": ["A learned potential took the relaxation's first steps, and DFT finished it. No distortion of lower symmetry was looked for, except any that an order of spins or orbitals brings, so the crystal may be unstable against one.", "The values with spin–orbit coupling rest on a further run, with no atom moved. All the others leave it out. In our tests on six compounds, our DFT code and VASP differed by 0.01 eV per atom on average in the coupling's effect on the formation energy.", "The hull is built from a list of measured and predicted phases of these elements, in the same method. Most of those were relaxed by a learned potential and then loosely by DFT, which in a few left the potential's cell as it was.", "In our tests the cohesive energies of 22 transition metals missed by 0.4 eV per atom on average, and a compound carries its elements' errors in proportion.", "The states at the Fermi level are averaged over about 0.1 eV.", "A label such as Pt1 counts that element's sites, in the structure's order.", "The formation energy is relative to fcc Pt and α-rhombohedral B."], "structure": {"cell": {"a": 5.423, "b": 4.02, "c": 7.391}, "sites": [["Pt", "4c", 0.0255, 0.25, 0.1281], ["Pt", "4c", 0.4429, 0.25, 0.8845], ["B", "4c", 0.3176, 0.25, 0.6148]], "relaxed_in": "r²SCAN", "before_relaxation": {"source": "a calculated one from the Alexandria database", "space_group": "Pnma", "cell": {"a": 5.4, "b": 4.002, "c": 7.559}, "sites": [["Pt", "4c", 0.023, 0.25, 0.1279], ["Pt", "4c", 0.4341, 0.25, 0.8831], ["B", "4c", 0.3134, 0.25, 0.6137]]}}, "values": {"formation_energy_eV_per_atom": -0.216, "energy_above_hull_meV_per_atom": 70, "cohesive_energy_eV_per_atom": 6.07, "band_gap_eV": 0.0, "states_at_fermi_level_per_eV_per_atom": 0.31, "unenhanced_sommerfeld_coefficient_mJ_per_K2_per_mol_of_atoms": 0.73, "density_g_per_cm3": 16.53, "volume_Å3_per_atom": 13.43, "magnetic_order": "none", "formation_energy_with_spin_orbit_eV_per_atom": -0.175, "band_gap_with_spin_orbit_eV": 0.0, "states_at_fermi_level_with_spin_orbit_per_eV_per_atom": 0.32, "dimensions_of_bonding": 3, "is_polar": false, "nearest_neighbours_Å": {"Pt–B": 2.03}, "neighbours": {"Pt1": "3 B (1 at 2.12 and 2 at 2.18 Å) and 5 Pt (2 at 2.77, 2 at 2.78 and 1 at 2.89 Å)", "Pt2": "2 B at 2.03 and 2.11 Å (109° apart) and 5 Pt (2 at 2.71, 2 at 2.77 and 1 at 2.89 Å)", "B": "5 Pt at 2.03 to 2.18 Å [BPt₅ square pyramid]"}, "lowest_mixture_of_other_formulas": [{"formula": "Pt3B2", "space_group": "R-3c", "share_of_atoms": 0.556, "formation_energy_eV_per_atom": -0.247, "structure_is_from": "Alexandria"}, {"formula": "Pt3B", "space_group": "P222_1", "share_of_atoms": 0.444, "formation_energy_eV_per_atom": -0.238, "structure_is_by_analogy": true}], "energy_above_that_mixture_meV_per_atom": 27}, "notes_on_the_results": {"notes": ["The crystal lies 70 meV per atom above another structure of this formula, one built by analogy with a form of Pd₂B, in space group Pnnm. That structure has a formation energy of −0.285 eV per atom and 13.1 Å³ per atom, and is listed with 6 atoms in its primitive cell. On its own mesh of k-points, that structure's gap is zero in r²SCAN.", "No lower state came from starting with parallel spins."]}, "run_times": {"relaxation_and_ground_state": ["The learned potential PET-MAD, first guess at the structure, which DFT may not use (12 atoms): 15 s on 4 vCPUs (AMD EPYC).", "Our DFT code, r²SCAN single point, 5 runs (12 atoms): from 12 s (210 k-points, light settings) to 28 s (210 k-points, spin-polarised, light settings) on 4 vCPUs (Intel Xeon), summing to 1.8 min.", "Our DFT code, r²SCAN relaxation, 2 runs (12 atoms, 6 steps): 9 s (540 k-points) and 13 s (240 k-points) on 16 vCPUs.", "Our DFT code, r²SCAN single point with band energies (12 atoms, 280 k-points, bands at 254 k-points): 7 s on 16 vCPUs (AMD EPYC).", "Our DFT code, r²SCAN single point with density of states (12 atoms, 120 k-points, 960-point k-mesh for the density of states): 6 s on 16 vCPUs (AMD EPYC).", "Our DFT code, r²SCAN+SOC single point with density of states (12 atoms, 120 k-points, 960-point k-mesh for the density of states): 41 s on 16 vCPUs (Intel Xeon).", "Together these used 28 vCPU-minutes."]}}